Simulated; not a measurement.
{"material": "amorphous Hf₂Tb₂O₇ on monolayer MoS₂", "family": "amorphous insulators on monolayer channels", "design": {"channel": "MoS2", "host": "Hf", "guest": "Tb", "share": 0.5, "nitrogen": 0}, "what": "one cell of amorphous Hf₂Tb₂O₇", "formula": "Hf18Tb18O63", "method": "Quenched from the melt with the learned potential PET-MAD, which also gave the vibrations, and relaxed with its cell in r²SCAN (our DFT code). The gap with vibrations is from one snapshot, so its difference from the gap at rest is noisy. A gap is at Γ. It passes over one filled level for every 20 anions, and up to as many empty ones that are spread over fewer than ten atoms. The optical permittivity is from r²SCAN in VASP.", "check_against_measurements": {"summary": "This method failed its check, against 20 barriers for holes by photoemission on MoS₂ and WS₂ of one or more layers. A change of insulator was 1.31 eV off (root mean square), where 0.5 was allowed and predicting no change gives 1.28. The values were 1.0 eV off, and the worst, one each of TiO₂ and ZnO, 2.5 eV. Three changes of channel on silica were 0.95 eV off, against 0.57. Six conduction edges by internal photoemission were from 0.4 eV too low to 1.4 eV too high. These figures are from before hydrogen was tethered to the anions in the melt. The channel's gap, which the barrier for electrons subtracts, is unchecked, as are the density, the permittivity and the bonds.", "properties": {}}, "known_limit": "Where our DFT code holds a lanthanide's 4f shell in the core, it uses pslibrary's PAW files with an added f projector. That projector was set by agreement with VASP, so a repeat in VASP isn't wholly independent.", "caveats": ["The learned potential treated Tb as Y. DFT has Tb with its 4f shell in the core, so the edges leave out any 4f levels.", "By our own rule, a cell is partly crystallised if its cations' strongest Bragg peak is over half a perfect crystal's. Glassy ones have 0.15 to 0.4 of it, and some lie between.", "The hybrid's gaps of these glasses can miss those of real films by about 2 eV either way. Silica's is 9.9 eV against a measured 8.9 (Afanas'ev and Stesmans, 2000)."], "quench_ps": 13.8, "partly_crystallised": false, "density_g_cm3": 8.968, "optical_permittivity_zz": 4.15, "gap_ev": {"r2scan": 4.708, "hse06": 5.509, "dielectric_dependent_pbe0": 6.18, "dielectric_dependent_pbe0_with_vibrations": 5.982}, "cations": {"Hf": {"anions_around": 6.167, "median_bond_angstrom": 2.097}, "Tb": {"anions_around": 7.111, "median_bond_angstrom": 2.351}}, "largest_force_left_ev_angstrom": 0.037, "structure_from_learned_potential": {"lattice_angstrom": [[10.91, 0.0, 0.0], [0.0, 10.91, 0.0], [0.0, 0.0, 10.91]], "sites_fractional": [["Hf", 0.0042, 0.9413, 0.2588], ["Hf", 0.2642, 0.8414, 0.1651], ["Hf", 0.72, 0.3331, 0.844], ["Tb", 0.9786, 0.6775, 0.9711], ["Tb", 0.24, 0.2693, 0.1411], ["O", 0.4305, 0.5733, 0.433], ["O", 0.2107, 0.2331, 0.3416], ["Hf", 0.577, 0.2399, 0.3069], ["O", 0.176, 0.5745, 0.4526], ["O", 0.3733, 0.3838, 0.6105], ["O", 0.9248, 0.6642, 0.7364], ["O", 0.1981, 0.9469, 0.5141], ["O", 0.0787, 0.8094, 0.8514], ["Hf", 0.4971, 0.3451, 0.0233], ["O", 0.3545, 0.8692, 0.3489], ["O", 0.3923, 0.0726, 0.5598], ["O", 0.1387, 0.1884, 0.5722], ["O", 0.8505, 0.0378, 0.9382], ["Tb", 0.2716, 0.3725, 0.7877], ["O", 0.7921, 0.2942, 0.3266], ["Tb", 0.5017, 0.9055, 0.645], ["O", 0.6484, 0.1751, 0.9345], ["Hf", 0.7351, 0.6614, 0.7745], ["O", 0.8357, 0.1151, 0.5879], ["Tb", 0.4645, 0.5714, 0.6282], ["O", 0.6141, 0.0623, 0.6979], ["Tb", 0.0444, 0.5442, 0.6101], ["Tb", 0.3081, 0.4162, 0.4104], ["O", 0.8445, 0.3391, 0.0299], ["O", 0.9579, 0.0499, 0.3962], ["O", 0.7403, 0.7217, 0.9634], ["O", 0.917, 0.5832, 0.4498], ["O", 0.3635, 0.6774, 0.1725], ["O", 0.5239, 0.3612, 0.8417], ["O", 0.0477, 0.0295, 0.7394], ["Tb", 0.7593, 0.7051, 0.4284], ["Tb", 0.5161, 0.5673, 0.2549], ["O", 0.9535, 0.8578, 0.0893], ["O", 0.1366, 0.6973, 0.1042], ["O", 0.0874, 0.5088, 0.9667], ["Tb", 0.5474, 0.9279, 0.2715], ["O", 0.6288, 0.8833, 0.4756], ["O", 0.6872, 0.0795, 0.3125], ["O", 0.1116, 0.2237, 0.9818], ["Hf", 0.7878, 0.9978, 0.4604], ["Hf", 0.2619, 0.5669, 0.0604], ["Tb", 0.7763, 0.1341, 0.104], ["O", 0.3646, 0.7509, 0.6079], ["Hf", 0.2293, 0.0599, 0.6679], ["O", 0.7825, 0.8568, 0.7619], ["O", 0.7876, 0.5023, 0.8524], ["Hf", 0.0003, 0.3518, 0.927], ["O", 0.3139, 0.9214, 0.7661], ["O", 0.6937, 0.3272, 0.6698], ["O", 0.5509, 0.6788, 0.784], ["O", 0.2462, 0.566, 0.7245], ["O", 0.3245, 0.6925, 0.9276], ["Tb", 0.7553, 0.4122, 0.4988], ["Tb", 0.041, 0.018, 0.9629], ["Tb", 0.5166, 0.731, 0.9845], ["O", 0.4326, 0.8953, 0.1026], ["O", 0.6815, 0.9499, 0.0942], ["O", 0.446, 0.1067, 0.3102], ["O", 0.9488, 0.3482, 0.5343], ["O", 0.538, 0.9091, 0.8714], ["Hf", 0.9738, 0.2093, 0.6579], ["Tb", 0.9952, 0.2432, 0.36], ["Hf", 0.8086, 0.4316, 0.1936], ["O", 0.3141, 0.3996, 0.9886], ["O", 0.1137, 0.752, 0.6171], ["O", 0.6844, 0.599, 0.5945], ["O", 0.984, 0.4003, 0.2354], ["O", 0.0731, 0.3689, 0.75], ["O", 0.6282, 0.7395, 0.2295], ["O", 0.5709, 0.3079, 0.4692], ["O", 0.2169, 0.4695, 0.2148], ["O", 0.2187, 0.948, 0.0179], ["O", 0.52, 0.5288, 0.0531], ["Hf", 0.2356, 0.7653, 0.4675], ["Hf", 0.9621, 0.8481, 0.6936], ["Hf", 0.2412, 0.7464, 0.7722], ["Tb", 0.0523, 0.59, 0.2821], ["O", 0.4368, 0.3638, 0.2505], ["O", 0.8755, 0.8482, 0.5345], ["O", 0.9688, 0.0987, 0.1605], ["O", 0.115, 0.7893, 0.3201], ["O", 0.6993, 0.5187, 0.3261], ["O", 0.3267, 0.1718, 0.7822], ["Hf", 0.6939, 0.0031, 0.853], ["Hf", 0.7766, 0.7971, 0.1294], ["O", 0.6456, 0.3118, 0.1439], ["Hf", 0.2869, 0.0616, 0.3902], ["O", 0.4032, 0.1886, 0.0604], ["Tb", 0.5104, 0.2314, 0.6499], ["Tb", 0.3858, 0.0252, 0.9451], ["O", 0.8745, 0.6142, 0.1566], ["O", 0.1856, 0.0043, 0.245], ["O", 0.8342, 0.861, 0.3031], ["O", 0.8853, 0.2492, 0.8151]]}, "structure_after_r2scan": {"lattice_angstrom": [[11.005, -0.019, -0.171], [-0.019, 10.803, 0.096], [-0.171, 0.096, 11.033]], "sites_fractional": [["Hf", 0.0074, 0.9432, 0.256], ["Hf", 0.2657, 0.8399, 0.1638], ["Hf", 0.7137, 0.339, 0.8492], ["Tb", 0.9745, 0.6751, 0.9703], ["Tb", 0.2408, 0.2603, 0.1462], ["O", 0.442, 0.5696, 0.431], ["O", 0.2171, 0.2292, 0.3492], ["Hf", 0.5806, 0.238, 0.3069], ["O", 0.1809, 0.5761, 0.4538], ["O", 0.3714, 0.3904, 0.6139], ["O", 0.9234, 0.6636, 0.7337], ["O", 0.1975, 0.9527, 0.5066], ["O", 0.0773, 0.8071, 0.8501], ["Hf", 0.4943, 0.3439, 0.0276], ["O", 0.3561, 0.8667, 0.3497], ["O", 0.3895, 0.0752, 0.5594], ["O", 0.1255, 0.197, 0.5731], ["O", 0.8497, 0.0394, 0.9354], ["Tb", 0.2721, 0.3752, 0.7927], ["O", 0.7931, 0.29, 0.3348], ["Tb", 0.5028, 0.9056, 0.6447], ["O", 0.6481, 0.1739, 0.9342], ["Hf", 0.7372, 0.6645, 0.7746], ["O", 0.8351, 0.1386, 0.5661], ["Tb", 0.4771, 0.5698, 0.6255], ["O", 0.617, 0.0639, 0.7007], ["Tb", 0.0437, 0.5457, 0.6111], ["Tb", 0.3121, 0.4168, 0.4103], ["O", 0.8477, 0.3356, 0.0375], ["O", 0.9601, 0.0496, 0.3895], ["O", 0.7436, 0.7244, 0.9608], ["O", 0.9251, 0.5956, 0.4449], ["O", 0.366, 0.6744, 0.1688], ["O", 0.5165, 0.362, 0.8483], ["O", 0.0429, 0.0323, 0.7354], ["Tb", 0.7622, 0.7063, 0.4268], ["Tb", 0.521, 0.5635, 0.2533], ["O", 0.9541, 0.8534, 0.0888], ["O", 0.1372, 0.6971, 0.1032], ["O", 0.0837, 0.5047, 0.9734], ["Tb", 0.5505, 0.9236, 0.2674], ["O", 0.6313, 0.8912, 0.4719], ["O", 0.6896, 0.0774, 0.2993], ["O", 0.1103, 0.22, 0.9854], ["Hf", 0.7908, 0.0043, 0.4516], ["Hf", 0.2576, 0.5647, 0.0633], ["Tb", 0.7772, 0.1321, 0.1036], ["O", 0.3625, 0.7453, 0.6091], ["Hf", 0.2253, 0.0631, 0.6596], ["O", 0.7827, 0.8582, 0.7602], ["O", 0.7907, 0.5056, 0.861], ["Hf", 0.9971, 0.3483, 0.9311], ["O", 0.3068, 0.9217, 0.7589], ["O", 0.6762, 0.3462, 0.678], ["O", 0.5553, 0.6796, 0.7819], ["O", 0.2246, 0.5652, 0.7265], ["O", 0.3247, 0.6847, 0.9241], ["Tb", 0.7515, 0.4059, 0.5029], ["Tb", 0.0397, 0.0149, 0.9636], ["Tb", 0.5169, 0.7285, 0.9826], ["O", 0.4326, 0.8927, 0.1009], ["O", 0.6811, 0.9445, 0.0828], ["O", 0.4518, 0.1042, 0.3084], ["O", 0.9462, 0.3616, 0.548], ["O", 0.5318, 0.9074, 0.8654], ["Hf", 0.9694, 0.2126, 0.6683], ["Tb", 0.0017, 0.2463, 0.387], ["Hf", 0.8121, 0.4265, 0.2], ["O", 0.3128, 0.3986, 0.9943], ["O", 0.1107, 0.7601, 0.6145], ["O", 0.6879, 0.6031, 0.5942], ["O", 0.984, 0.398, 0.2513], ["O", 0.0715, 0.361, 0.76], ["O", 0.6347, 0.7366, 0.2284], ["O", 0.5692, 0.2992, 0.4696], ["O", 0.2168, 0.4661, 0.2167], ["O", 0.2202, 0.9408, 0.0138], ["O", 0.5267, 0.5275, 0.0529], ["Hf", 0.2326, 0.7676, 0.4704], ["Hf", 0.9598, 0.8481, 0.6931], ["Hf", 0.2363, 0.7449, 0.7726], ["Tb", 0.0538, 0.591, 0.2822], ["O", 0.4392, 0.3604, 0.2465], ["O", 0.8742, 0.8567, 0.5341], ["O", 0.971, 0.0922, 0.151], ["O", 0.1213, 0.7918, 0.3152], ["O", 0.7045, 0.5148, 0.3283], ["O", 0.3233, 0.1721, 0.7758], ["Hf", 0.6911, 0.9997, 0.8588], ["Hf", 0.7797, 0.7935, 0.1282], ["O", 0.6472, 0.3099, 0.1454], ["Hf", 0.2963, 0.0561, 0.3843], ["O", 0.4013, 0.184, 0.06], ["Tb", 0.5047, 0.2326, 0.6533], ["Tb", 0.3827, 0.0231, 0.9407], ["O", 0.874, 0.6099, 0.1565], ["O", 0.1907, 0.0093, 0.236], ["O", 0.8376, 0.8636, 0.2982], ["O", 0.8741, 0.2552, 0.8151]]}, "run_times": ["r²SCAN and HSE06 on the channel in our DFT code, 2 runs (3 to 12 atoms): 8 to 30 s each on 16 vCPUs (AMD EPYC, Intel Xeon).", "melt, quench and vibrations of the glass with PET-MAD, 6 runs (99 atoms): 1,661 to 1,949 s each on 4 vCPUs (AMD EPYC).", "r²SCAN relaxation of the glass in our DFT code, 6 runs (99 atoms): 117 to 983 s each on 16 vCPUs (AMD EPYC, Intel Xeon).", "levels of the glass in our DFT code, once with HSE06 and twice with dielectric-dependent PBE0, 6 runs (99 atoms): 325 to 671 s each on 16 vCPUs (AMD EPYC, Intel Xeon).", "melt and quench of the film with PET-MAD, 16 runs (122 atoms): 697 to 2,411 s each on 4 vCPUs (AMD EPYC, Intel Xeon).", "relaxation of the sheet on the film with PET-MAD and D3, 16 runs (158 atoms): 283 to 1,664 s each on 4 vCPUs (AMD EPYC, Intel Xeon).", "r²SCAN+rVV10 relaxation of the stack in our DFT code, 16 runs (158 atoms): 76 to 209 s each on 16 vCPUs (AMD EPYC)."]}